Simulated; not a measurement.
{"title": "the first reaction of CF₃• near the Si–Si back bond of (*Si)₂(*SiF)SiF, on Si(100)-(2×1), with one F on each dimer atom", "sort": "an etchant's first reaction at a bond", "process": "chemical etching, by neutral molecules or atoms in a vacuum, with no ions, light or solvent", "equation": "the surface + CF₃(g) → CF₃ (on its neighbour Si41), with none of the surface's bonds parted", "notation": "A star marks an atom that is bound to the rest of the solid, a dot a dangling bond, and (g) one molecule or atom in the gas.", "surface": "Si(100)-(2×1), with one F on each dimer atom.", "molecules": ["CF₃, trifluoromethyl radical"], "method": {"slab": "The slab was cut from the bulk crystal, with 7 atomic layers and an H-capped back. The lowest 2 layers and their H are held. For this record DFT relaxed all but the 32 held atoms of the slab's 80 (Si₅₆H₁₆F₈), in a periodic cell of 10.87 by 10.87 Å at 90° (1.18 nm²) that is 25 Å high. The cell's sides and the held atoms' places were set beforehand, with our DFT code, another plane-wave PAW code.", "dft": "Plane-wave PAW DFT in VASP 6.6.1, with a cutoff of 500 eV, a 2×2 mesh of k-points shifted from Γ by 0.5 and 0.5 of a step, Gaussian smearing of 0.01 eV and a dipole correction. Each gas is one molecule in a box, at the same cutoff. The PAW datasets are VASP's C_GW_new, F_GW_new, H_GW and Si, whose projectors are applied in real space on slabs. Structures were converged on r²SCAN+rVV10's own forces, to 0.03 eV/Å unless a doubt says otherwise, by our optimiser, in which a learned potential only chooses the next point. Each energy is then a single point from a fresh start, with its total moment held at a whole number. Where a closed shell on a slab had orbitals that polarise easily, or a narrow gap, a start with opposed moments was tried too, and a triplet if that won, if the gap was narrow or, in r²SCAN+rVV10, if one atom had filled and empty levels close together. A molecule with a small gap was tried at other total moments. Other methods began from r²SCAN+rVV10's moments, and on a slab kept an open shell's total. The lowest state is given, and that search can miss a lower one. The values in HSE06-D3(BJ), rev-vdW-DF2 and RPBE are such single points on r²SCAN+rVV10's structures, and not those methods' own minima or saddles. RPBE has no dispersion term, so can put a state that dispersion binds, as it does a large adsorbed molecule, far too high. Short launches in RPBE start each run, seed its spins, and print the charges of r²SCAN+rVV10's orbitals, which they then hold still. Their energies and forces, of which VASP can warn, aren't used. HSE06's exact exchange is on VASP's coarser grid (PRECFOCK = Fast), which by an estimate puts about 1% of such cases off by 0.02 to 0.05 eV, or over 10% of a small value.", "search": "Paths were searched with the potential PET-MAD (PET-MAD-S 1.6, learned from r²SCAN without spin), with D3(BJ) added. From 3 choices of reacting atoms it relaxed 96 poses with the bonds half made, tried to climb from 3 of them to saddles, and drove the bonds from 10 other starts, and found 10 paths, repeats included. The choices were of these sorts: at the reacting atom; at its neighbour. 3 of the lowest paths were then tried in DFT. The record gives one that runs downhill from the gas if there is one, and otherwise the lowest, preferring those without side reactions. Each saddle has a negative curvature in DFT, and was followed down on both sides. A lower path, or another reaction altogether, may exist. Any barrier between the gas and the path's start wasn't searched for in DFT. Beside those counts, a second search from 22 new starts, with another learned potential, offered DFT two further paths. Paths that begin after some other reaction were refused.", "clusters": "A value “on a cluster” is the slab's in HSE06-D3(BJ), plus the named method's less HSE06-D3(BJ)'s on CH12F3Si5, which is cut from each structure around the reacting atoms, with H on its 12 cut bonds. A gas is its own cluster. Those runs are PySCF's, all-electron and scalar-relativistic (X2C), with density fitting and no counterpoise correction. The functionals are in x2c-TZVPPall with added diffuse functions, and the VV10 and rVV10 terms are evaluated on densities that were converged without them. CCSD(T) is on restricted Hartree–Fock orbitals in x2c-TZVPPall, with a frozen core, and without the empty natural orbitals that MP2 and HSE06 hardly fill. MP2 adds those orbitals and the step to x2c-QZVPPall with diffuse functions, without extrapolating. Whatever the cluster leaves out, such as most of a molecule's binding by dispersion, stays the hybrid's. As a test of the cut, the change from r²SCAN+rVV10 to HSE06-D3(BJ) in the barrier differs by 0.06 eV between cluster and slab, or 16% of that value. In six steps of deposition, ωB97M-V's values on a cluster lay a mean 0.07 eV (6%) from its values on the whole slab in our DFT code, mostly binding more, and 0.19 eV (25%) for one adsorption.", "zero_point_terms": "They are harmonic, from the vibrations of 9 atoms at and around the reacting bonds, with all the others held. DFT's are from central differences of 0.03 Å, which soften the turning of an X–H, so that a free H₂'s or HF's reads up to about 200i cm⁻¹. "}, "known_errors": ["For five abstractions of H from silanes and germane by H or Br atoms in the gas, whose measured activation energies are 0.03 to 0.22 eV, r²SCAN+rVV10 and HSE06-D3(BJ) gave no barrier, and CCSD(T) on r²SCAN+rVV10's paths was 67% too low, so all missed our mark. The highest step of one atom's removal didn't predict the measured activation energies of eight whole etches of Si and SiO₂, and missed our mark. Three of those, all by halogens or their atoms, had a stage for which no path to a stable product was found, and the other five were off by 0.8 eV on average (about 80%). These checks, and any counts of repeated searches, are from calculations in our DFT code, another code. The quickest 26 of 28 steps that were searched afresh in both codes had the same sort of outcome, though in one a search found only a part of the path. Their r²SCAN+rVV10 barriers and other energies differed by a mean 0.018 eV (under 2%), and by at most 0.05 eV but for two reaction energies (0.13 and 0.28 eV), whose searches probably found different products. The other 2 weren't compared.", "In a random 44 steps with a whole barrier, a harder search from another seed moved that by a mean 0.04 eV (3%), and lowered no highest saddle by over 0.05 eV, but in two it found only a barrier 0.3 or 0.5 eV (5 or 48%) higher. Of eight with a partial or stray path, it lowered one by 1.05 eV (75% of those barriers' mean). Of 11 with no barrier, it gave a saddle in one. ", "Energies are electronic ones, extrapolated to no smearing, with no zero-point, thermal or entropy terms and no spin–orbit coupling. They hold for this slab and coverage, and the slab's size wasn't varied for this case.", "Only this bond was searched, so the etchant may react more easily at another. "], "doubts": ["Semilocal DFT spreads an unpaired electron too widely, which usually lowers a radical's barriers, and can remove them."], "reacting_bonds": {"mechanism_searched": "A search for the cleavage of just this bond found no path from the whole etchant and surface. So this one asked only for the radical's binding to either of its atoms, and the equation tells what followed. A further try then did find a path for that cleavage, which has a record of its own.", "how_the_search_began": "at its neighbour", "bonds_to_form": ["Si41–C81"]}, "outcome": "One saddle was found on the path.", "values": [{"quantity": "barrier", "definition": "The energy of the saddle less that of the adsorbed complex. The path itself starts 0.13 eV above the latter, and no barrier between those two was calculated.", "eV": {"r²SCAN+rVV10": 0.34, "CCSD(T) on a cluster": 0.56, "HSE06-D3(BJ)": 0.47, "rev-vdW-DF2": 0.31, "RPBE": 0.75, "ωB97M-V on a cluster": 0.48}, "agreement": "The slab's 3 methods with dispersion span 0.16 eV, or 47% of r²SCAN+rVV10's value.", "zero_point_term_to_add_eV": {"r²SCAN+rVV10": -0.01}}, {"quantity": "saddle's energy from the gas", "definition": "The energy of the saddle less that of the reactants apart. It's negative where the saddle lies below the gas's level.", "eV": {"r²SCAN+rVV10": 0.04, "CCSD(T) on a cluster": 0.38, "HSE06-D3(BJ)": 0.3, "rev-vdW-DF2": 0.1, "RPBE": 0.97, "ωB97M-V on a cluster": 0.29}, "agreement": "The slab's 3 methods with dispersion agree on the sign, and span 0.26 eV. RPBE, without dispersion, has the same sign as r²SCAN+rVV10.", "zero_point_term_to_add_eV": {"r²SCAN+rVV10": 0.01}}, {"quantity": "reverse barrier", "definition": "The energy of the saddle less that of the path's end.", "eV": {"r²SCAN+rVV10": 0.31, "CCSD(T) on a cluster": 0.33, "HSE06-D3(BJ)": 0.26, "rev-vdW-DF2": 0.38, "RPBE": 0.27, "ωB97M-V on a cluster": 0.35}, "agreement": "The slab's 3 methods with dispersion span 0.12 eV, or 39% of r²SCAN+rVV10's value.", "zero_point_term_to_add_eV": {"r²SCAN+rVV10": -0.01}}, {"quantity": "largest rise", "definition": "Each method's own largest rise from one state to a later one, between the reactants and the products, among the states that it calculated. In r²SCAN+rVV10 it's from the adsorbed complex to the saddle.", "eV": {"r²SCAN+rVV10": 0.34, "CCSD(T) on a cluster": 0.56, "HSE06-D3(BJ)": 0.47, "rev-vdW-DF2": 0.31, "RPBE": 0.97, "ωB97M-V on a cluster": 0.48}, "agreement": "The slab's 3 methods with dispersion span 0.16 eV, or 47% of r²SCAN+rVV10's value.", "zero_point_term_to_add_eV": {"r²SCAN+rVV10": -0.01}}, {"quantity": "adsorption energy", "definition": "The energy of the adsorbed complex less that of the reactants apart. It's negative where the gas binds, before it reacts. Only places near the reacting sites were searched.", "eV": {"r²SCAN+rVV10": -0.3, "CCSD(T) on a cluster": -0.18, "HSE06-D3(BJ)": -0.17, "rev-vdW-DF2": -0.2, "RPBE": 0.22, "ωB97M-V on a cluster": -0.19}, "agreement": "The slab's 3 methods with dispersion agree on the sign, and span 0.13 eV, or 43% of r²SCAN+rVV10's value. RPBE, without dispersion, has the opposite sign to r²SCAN+rVV10.", "zero_point_term_to_add_eV": {"r²SCAN+rVV10": 0.02}}, {"quantity": "reaction energy", "definition": "The energy of the path's end less that of the reactants apart. It's negative where the step releases energy. The product is the minimum in which this path ends, and may not be the lowest.", "eV": {"r²SCAN+rVV10": -0.27, "CCSD(T) on a cluster": 0.05, "HSE06-D3(BJ)": 0.04, "rev-vdW-DF2": -0.28, "RPBE": 0.71, "ωB97M-V on a cluster": -0.06}, "agreement": "The slab's 3 methods with dispersion disagree on the sign, and span 0.32 eV, or 119% of r²SCAN+rVV10's value. RPBE, without dispersion, has the opposite sign to r²SCAN+rVV10. CCSD(T) on a cluster has the opposite sign to r²SCAN+rVV10.", "zero_point_term_to_add_eV": {"r²SCAN+rVV10": 0.03}}], "rate_constants": {"about": "log₁₀ of rates in s⁻¹ over one saddle at one site, by harmonic transition-state theory. Each takes its method's energies, and r²SCAN+rVV10's quantum vibrations of the atoms that the zero-point terms cover, with those under 50 cm⁻¹ raised to that. The spread is that of the methods with dispersion. It isn't the whole error, since tunnelling, other paths, anharmonic motion and the other atoms' entropy are left out. None is given where a barrier is too low for the theory, or from a molecule that the method binds by under 3kT. They haven't been checked against measurements, and aren't rates of growth or etching.", "tables": [{"of": "From the gas over the saddle. It's for a free site and an ideal gas at 1 Torr, and holds while adsorbed molecules mostly desorb again. None is given where they would mostly fill the site.", "rates": [{"celsius": 25, "log10_per_second": {"r²SCAN+rVV10": -0.4, "CCSD(T) on a cluster": -6.2, "HSE06-D3(BJ)": -4.8, "rev-vdW-DF2": -1.4, "RPBE": -16.2, "ωB97M-V on a cluster": -4.6}, "spread_in_decades": 5.8}, {"celsius": 250, "log10_per_second": {"r²SCAN+rVV10": 0.3, "CCSD(T) on a cluster": -3.0, "HSE06-D3(BJ)": -2.2, "rev-vdW-DF2": -0.3, "RPBE": -8.7, "ωB97M-V on a cluster": -2.1}, "spread_in_decades": 3.3}, {"celsius": 600, "log10_per_second": {"r²SCAN+rVV10": 0.9, "CCSD(T) on a cluster": -1.1, "HSE06-D3(BJ)": -0.6, "rev-vdW-DF2": 0.5, "RPBE": -4.5, "ωB97M-V on a cluster": -0.6}, "spread_in_decades": 2.0}]}, {"of": "From the adsorbed complex over the saddle. The molecule can desorb instead, so this doesn't rank gases by how readily they react.", "rates": [{"celsius": 25, "log10_per_second": {"r²SCAN+rVV10": 6.0, "CCSD(T) on a cluster": 2.3, "HSE06-D3(BJ)": 3.7, "rev-vdW-DF2": 6.5, "RPBE": null, "ωB97M-V on a cluster": 3.6}, "spread_in_decades": 4.2}, {"celsius": 250, "log10_per_second": {"r²SCAN+rVV10": 8.4, "CCSD(T) on a cluster": 6.2, "HSE06-D3(BJ)": 7.1, "rev-vdW-DF2": 8.7, "RPBE": null, "ωB97M-V on a cluster": 7.0}, "spread_in_decades": 2.5}, {"celsius": 600, "log10_per_second": {"r²SCAN+rVV10": 9.6, "CCSD(T) on a cluster": null, "HSE06-D3(BJ)": null, "rev-vdW-DF2": null, "RPBE": null, "ωB97M-V on a cluster": null}}]}, {"of": "Backwards from the path's end over the saddle.", "rates": [{"celsius": 25, "log10_per_second": {"r²SCAN+rVV10": 7.6, "CCSD(T) on a cluster": 7.3, "HSE06-D3(BJ)": 8.6, "rev-vdW-DF2": 6.5, "RPBE": 8.4, "ωB97M-V on a cluster": 7.0}, "spread_in_decades": 2.1}, {"celsius": 250, "log10_per_second": {"r²SCAN+rVV10": 9.9, "CCSD(T) on a cluster": 9.8, "HSE06-D3(BJ)": 10.5, "rev-vdW-DF2": 9.3, "RPBE": 10.4, "ωB97M-V on a cluster": 9.6}, "spread_in_decades": 1.2}, {"celsius": 600, "log10_per_second": {"r²SCAN+rVV10": 11.2, "CCSD(T) on a cluster": 11.0, "HSE06-D3(BJ)": 11.5, "rev-vdW-DF2": 10.8, "RPBE": 11.4, "ωB97M-V on a cluster": 10.9}, "spread_in_decades": 0.7}]}]}, "states": {"about": "All of these are r²SCAN+rVV10's, unless a key names another method. An atom's number is its place in the cell, and a bonded neighbour is any atom within about 1.3 times the sum of the covalent radii, which at a saddle can be a mere contact. Energies count from the surface before the step, with any arriving gas far away. An imaginary wavenumber is from DFT's curvature along a direction that the optimiser's model gave, so its size is roughly a lower limit. An atom's moment is that within its Voronoi cell. A slab's gap and edges are those of the whole thin slab at its k-points, surface states and underside included, so they aren't the material's own. Those points omit Γ, so they can overstate even the slab's gap, and serve only to compare states. Where a molecule has no bound empty level, its LUMO is a state of its box. The dipole is the whole cell's, and is positive where its positive end is on top. Bader's charges are left out where their basins were doubtful, and on a slab with covalent bonds between like atoms, where their signs can mislead. Hirshfeld's are on another scale, and are usually several times smaller. ", "in_order": [{"state": "the surface before the step", "is": "a minimum", "bonded_neighbours_Å": {"Si41": "Si50 2.35, Si49 2.35, Si37 2.36, Si34 2.37"}, "hirshfeld_charges_e": {"Si41": -0.01}, "gap_eV": {"r²SCAN+rVV10": 1.43, "HSE06-D3(BJ)": 1.88}, "band_edges_from_the_vacuum_eV": {"r²SCAN+rVV10": {"highest_filled": -6.77, "lowest_empty": -5.34}, "HSE06-D3(BJ)": {"highest_filled": -7.12, "lowest_empty": -5.24}}, "dipole_e_Å": -1.02}, {"state": "the arriving gas", "is": "a molecule of CF₃", "bonded_neighbours_Å": {"C81": "F82 1.32, F83 1.32, F84 1.32"}, "hirshfeld_charges_e": {"C81": 0.25}, "moments_muB": {"molecule": 1.0, "C81": 0.73}, "homo_lumo_gap_eV": {"r²SCAN+rVV10": 3.85, "HSE06-D3(BJ)": 4.78}}, {"state": "the adsorbed complex", "is": "a minimum off the path, the lowest that was found with the gas whole, which may lie at another site", "energy_eV": -0.3, "lengths_Å": {"F83–Si46": 3.32, "C81–F73": 2.92}, "bonded_neighbours_Å": {"Si46": "Si51 2.35, Si54 2.35, Si35 2.36, Si34 2.37", "F73": "Si49 1.61", "C81": "F82 1.31, F84 1.31, F83 1.34", "F83": "C81 1.34"}, "hirshfeld_charges_e": {"Si46": -0.01, "F73": -0.18, "C81": 0.26, "F83": -0.08}, "moments_muB": {"cell": 1.0, "C81": 0.73}, "gap_eV": {"r²SCAN+rVV10": 1.43, "HSE06-D3(BJ)": 1.89}, "dipole_e_Å": -0.95}, {"state": "the path's start", "is": "a minimum", "energy_eV": -0.17, "lengths_Å": {"Si41–C81": 4.54}}, {"state": "the saddle", "is": "a saddle", "energy_eV": 0.04, "lengths_Å": {"Si41–C81": 2.69}, "bonded_neighbours_Å": {"Si41": "Si49 2.37, Si50 2.37, Si34 2.41, Si37 2.43", "C81": "F82 1.31, F84 1.33, F83 1.33"}, "hirshfeld_charges_e": {"Si41": -0.03, "C81": 0.24}, "moments_muB": {"cell": 1.0, "C81": 0.54}, "gap_eV": {"r²SCAN+rVV10": 1.2, "HSE06-D3(BJ)": 1.65}, "dipole_e_Å": -0.98}, {"state": "the path's end", "is": "a minimum", "energy_eV": -0.27, "lengths_Å": {"Si41–C81": 2.0}, "bonded_neighbours_Å": {"Si41": "C81 2.00, Si50 2.39, Si49 2.39, Si34 2.44, Si37 2.83", "C81": "F82 1.34, F83 1.36, F84 1.36, Si41 2.00"}, "hirshfeld_charges_e": {"Si41": 0.01, "C81": 0.18}, "moments_muB": {"cell": 1.0, "Si37": 0.38, "C81": 0.11}, "gap_eV": {"r²SCAN+rVV10": 0.5, "HSE06-D3(BJ)": 0.84}, "dipole_e_Å": -1.16}]}, "structures": {"about": "Positions in Å of the reacting groups and the atoms that hold them, with the vacuum along +z. The minima and saddles are r²SCAN+rVV10's. The slab is periodic in its plane, so two bonded atoms may be printed a cell apart.", "the path's start": "Si34 2.72 8.15 12.46; Si37 5.43 5.44 12.26; Si41 4.13 6.74 13.74; Si49 3.22 4.92 14.93; Si50 5.95 7.66 14.92; C81 3.17 7.71 18.07; F82 4.04 6.85 18.57; F83 3.48 8.95 18.41; F84 1.94 7.41 18.42", "the saddle": "Si34 2.73 8.15 12.56; Si37 5.40 5.47 12.31; Si41 4.12 6.75 13.94; Si49 3.24 4.78 14.93; Si50 6.09 7.63 14.93; C81 3.22 7.66 16.30; F82 3.67 7.21 17.44; F83 3.46 8.96 16.18; F84 1.91 7.43 16.19", "the path's end": "Si34 2.72 8.15 12.58; Si37 5.43 5.44 12.29; Si41 3.98 6.89 14.25; Si49 3.23 4.73 14.96; Si50 6.13 7.65 14.96; C81 3.21 7.64 15.93; F82 3.75 7.10 17.03; F83 3.40 8.98 16.02; F84 1.87 7.43 16.01"}, "run_times": ["search for the step's paths with the learned potential PET-MAD and D3(BJ), 2 runs (84 atoms): 688 to 1,055 s each on 16 vCPUs (Intel Xeon).", "starts for a second search with the learned potential PET-MAD and D3(BJ), 2 runs (84 atoms): 175 to 179 s each on 8 vCPUs (AMD EPYC).", "searches for saddles and their ends with a learned potential, and not DFT, 2 runs (84 atoms): 20 to 34 s each on one shared H100.", "search for the lowest product with the learned potential PET-MAD and D3(BJ) (84 atoms): 193 s on 16 vCPUs (Intel Xeon).", "single points on a second search's paths with the learned potential PET-MAD and D3(BJ) (84 atoms): 47 s on 4 vCPUs (AMD EPYC).", "single points of a molecule or a capped cluster in HSE06-D3(BJ), ωB97M-V, r²SCAN+rVV10, in a triple-zeta basis, in PySCF, 6 runs (4 to 21 atoms): 56 to 465 s each on 8 vCPUs (AMD EPYC, Intel Xeon).", "CCSD(T) of a molecule or a capped cluster in a triple-zeta basis, with MP2 in a quadruple-zeta one, in PySCF, 2 runs (4 to 17 atoms): 70 to 98 s each on 8 vCPUs (AMD EPYC, Intel Xeon).", "CCSD(T) of a molecule or a capped cluster in a triple-zeta basis, with MP2 in a quadruple-zeta one, in PySCF, 4 runs (21 atoms): 2,782 to 3,982 s each on 32 vCPUs (AMD EPYC, Intel Xeon).", "search for open lines to the bond with the learned potential PET-MAD and D3(BJ) (84 atoms): 737 s on 16 vCPUs (Intel Xeon).", "first guesses at the step's saddles with the learned potential PET-MAD and D3(BJ) (84 atoms): 198 s on 16 vCPUs (AMD EPYC).", "relaxations with a learned potential, and not DFT (84 atoms): 35 s on one shared H100.", "checks of the proposed structures with the learned potential PET-MAD and D3(BJ) (84 atoms): 21 s on 8 vCPUs (Intel Xeon).", "search for an intact product with the learned potential PET-MAD and D3(BJ) (84 atoms): 452 s on 16 vCPUs (AMD EPYC).", "single points of a molecule or a capped cluster in HSE06-D3(BJ), ωB97M-V, r²SCAN+rVV10, in a triple-zeta basis, in PySCF, 4 runs (25 to 29 atoms): 133 to 1,164 s each on 16 vCPUs (AMD EPYC)."]}